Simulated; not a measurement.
{"formula": "Sr2LuSbO6", "space_group": "R-3", "property": "orbital make-up of the electronic states", "method": {"name": "r²SCAN, with Löwdin's projections of the states", "program": "our DFT code", "known_error": "In our tests on 61 crystals, our DFT code and VASP agreed within 0.05 eV on a centre and 1 point on a share nine times in ten, but another choice of orbitals often changes a share by 10 to 60% of itself, and typically moves a centre by 0.1 eV, or by 0.3 for an early metal's d and 0.7 for a metal's p."}, "notes": ["Our DFT code projects the states on free atoms' orbitals, made orthogonal by Löwdin's method, and our own script averages over energy, so counts and shares are approximate.", "A shell's centre is the mean energy of the middle 80% of its filled states, over all its element's atoms, and its marks are the means around their 10% and 90% points. Its count includes its share of the bonds, so a formally empty shell has one too.", "What a shell has below the lowest energy that is counted, as in the 2s bands of N, O and F, is left out, so its count can be short.", "Energies are from the valence-band top, and states are counted down to −12 eV, or −17 for Sb 5s. A shell may have gaps between its marks, so its centre is a mean and needn't be a level. Weight in a distant band can pull a mark far out, and the centre too.", "The shares of the highest filled and the lowest empty state are means over any states that are degenerate with them. Those within 0.3 eV can differ, since a flatter band nearby can outweigh that state.", "The empty d shell of Sr is projected on for the shares, and not for the counts.", "The d shells of Sr and Lu are wide enough to take in part of the neighbours' states, so their weight in the filled states can be too high.", "r²SCAN puts Lu's filled 4f levels too high, so their centre is too shallow, and their share of the highest filled states can be too high.", "These states are calculated without spin–orbit coupling, which would split Lu 4f and Sb 5p.", "The remaining notes are on the crystal's structure and ground state.", "The gap in r²SCAN is typically 20 to 30% too narrow, by our tests.", "With spin–orbit coupling a gap in r²SCAN is usually too narrow, so it needn't be nearer the real one than the gap without."], "caution": "Some of these results are doubtful; see the notes after them.", "values": {"filled_shells": {"Lu 5d": {"electrons_per_atom": 1.3, "centre_eV": -2.52, "lower_mark_eV": -4.6, "upper_mark_eV": -1.3}, "Lu 4f": {"electrons_per_atom": 14.0, "centre_eV": -1.32, "lower_mark_eV": -1.8, "upper_mark_eV": -0.6}, "Sb 5s": {"electrons_per_atom": 0.7, "centre_eV": -7.43, "lower_mark_eV": -7.8, "upper_mark_eV": -7.2}, "Sb 5p": {"electrons_per_atom": 1.1, "centre_eV": -4.27, "lower_mark_eV": -4.7, "upper_mark_eV": -3.4}, "O 2p": {"electrons_per_atom": 5.1, "centre_eV": -1.86, "lower_mark_eV": -4.4, "upper_mark_eV": -0.4}}, "shares_within_0.3_eV_of_the_valence_band_top_percent": {"O 2p": 80, "Lu 4f": 17, "Sr 4d": 1, "the rest": 2}, "shares_within_0.3_eV_of_the_conduction_band_bottom_percent": {"Sb 5s": 20, "O 2p": 19, "the rest": 60}, "shares_of_the_highest_filled_state_percent": {"O 2p": 78, "Lu 4f": 19, "Sr 4d": 1, "the rest": 2}, "shares_of_the_lowest_empty_state_percent": {"Sb 5s": 19, "O 2p": 16, "the rest": 65}}, "structure": {"cell": {"a": 5.82, "c": 14.072}, "sites": [["Sr", "6c", 0, 0, 0.2524], ["Lu", "3a", 0, 0, 0], ["Sb", "3b", 0, 0, 0.5], ["O", "18f", 0.0187, 0.4458, 0.2473]], "relaxed_in": "r²SCAN", "starting_structure": "a calculated one, made by putting other elements into a structure from the Materials Project or the Crystallography Open Database and relaxing it with the learned potential PET-OMat"}, "ground_state": {"method": "r²SCAN", "program": "our DFT code", "energy_above_hull_meV_per_atom": 0, "magnetic_order": "none"}, "notes_on_the_results": {"notes": ["The rest of the states lies in shells that aren't named, such as most elements' outer s, or in no orbital, as between the atoms. At the conduction-band bottom it is so large that the named shells are a poor description. Most metals' empty p shells aren't projected on, so their neighbours' counts and shares take in part of that weight."]}, "run_times": {"this_property": ["Our DFT code, r²SCAN single point with density of states, 2 runs (10 atoms, 6×6×6 k-mesh, 12×12×12 k-mesh for the density of states): 14 to 21 s each on 16 vCPUs.", "Of these, the runs added for the analysis of the shells (methods run: r²SCAN) used 5.6 vCPU-minutes.", "Of these, the runs added for the analysis of the band edges (methods run: r²SCAN) used 3.7 vCPU-minutes.", "A calculation may also rest on runs that weren't added for it."]}}